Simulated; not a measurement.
{"formula": "Ba2MgGa2", "space_group": "C2/m", "property": "optical response and colour of a metal", "method": {"name": "r²SCAN", "program": "dft", "known_error": "In our tests on 21 metals, its reflectance near 633 nm missed the measured one by 4 percentage points in the median, but by 19 to 28 in copper, TiN and AuAl₂, and in an earlier test by 38 in VN."}, "notes": ["The spectrum is that of independent particles, without local fields or spin–orbit coupling. The free electrons' damping isn't calculated, but taken as 0.1 eV. The transitions between bands are smeared by 0.1 eV, and their lifetimes, which would smooth peaks and dips, are left out.", "A reflectance is a flat surface's at normal incidence, and the colour is that of its mirror reflection in daylight. They and ε are means over polarisations. The film is free-standing and has that mean ε, and the sunlight is AM1.5G. The sphere is far smaller than the wavelength, and a value for a range is a mean over photon energy.", "The lowest plasmon is taken as the first energy at which ε₁ rises through zero with an ε₂ under 2, or under 5 if that zero is sharp. The strongest peak of energy loss can lie far higher. Over 8 eV ε₁ often grazes zero, so the plasmon can be many eV wide, and another zero could have counted. Its energy hasn't been tested against measurement."], "values": {"unscreened_plasma_energy_of_free_electrons_eV": 2.14, "least_unscreened_plasma_energy_over_polarisations_eV": 1.8, "polarisation_of_plasmon_and_onset": "in the direction in which the crystal conducts best", "lowest_plasmon_eV": 9.95, "interband_onset_eV": null, "reflectance_percent": {"450 nm": 51, "550 nm": 51, "633 nm": 47, "650 nm": 47}, "permittivity_at_633_nm": {"ε1": 3.4, "ε2": 17}, "interband_ε2": {"0.5 eV": 38, "0.75 eV": 28, "1 eV": 26, "1.25 eV": 21, "1.5 eV": 17, "2 eV": 17, "3 eV": 11, "5 eV": 4.4}, "colour_CIELAB": {"L*": 76, "a*": -2, "b*": -1, "C*": 2}, "sunlight_absorbed_by_an_opaque_piece_percent": 48, "daylight_through_a_10_nm_film_percent": 27, "width_of_hyperbolic_range_eV": 0.0, "absorption_of_a_small_sphere_in_water_um2_per_um3": {"400 to 700 nm": 18, "700 to 1350 nm": 6.9}, "mean_interband_ε2_from_800_to_2500_nm": 25}, "structure": {"cell": {"a": 11.487, "b": 5.248, "c": 11.677, "beta": 115.58}, "sites": [["Ba", "4i", 0.0919, 0, 0.3811], ["Ba", "4i", 0.3121, 0, 0.8266], ["Mg", "4i", 0.3589, 0, 0.1374], ["Ga", "4i", 0.0778, 0, 0.9478], ["Ga", "4i", 0.4023, 0, 0.3983]], "relaxed_in": "r²SCAN", "starting_structure": "a calculated one from the Alexandria database"}, "ground_state": {"method": "r²SCAN", "program": "dft", "energy_above_hull_meV_per_atom": 39, "magnetic_order": "none"}, "notes_on_the_results": {"notes": ["The free electrons' plasma energy is 2.14 eV (2.4 at 23° from a, 2.2 along b and 1.8 at 48° from c). The plasmon is given for light polarised in the direction in which the crystal conducts best. That polarisation's ε₁ first rises through zero at 0.59 eV, but with an ε₂ of 26 that is too damped to count as a plasmon. The lowest zero that is sharp, or has little loss, is the plasmon at 9.95 eV.", "For light polarised in the direction in which the crystal conducts best, the ε₂ of the transitions between bands is already over 1 at 0.3 eV, the lowest energy that is looked at, so no onset is given. A clear window, in which it stays under 1 just above the plasmon, is looked for only where the plasmon lies under 5 eV.", "At 633 nm, depending on the polarisation, the reflectance runs from 43 to 51%, a contrast of 7 points by the unrounded values.", "The absorption of a small sphere of it in water has no strong, clear peak between 0.5 and 5 eV, but rises to 118 μm² per μm³ by 5 eV. The sphere's plasmon needs ε₁ near −3.5 and a small ε₂.", "From 0.33 eV to 1.44 eV, ε₁ is negative for one polarisation and positive for another, and that is the widest of several such stretches. But to count as hyperbolic it has to be larger in size than ε₂ in both, and no such range is 0.05 eV wide. Within that stretch it comes nearest at 1.22 eV, where ε is −5.9 + 22i at 10° from c and 7.5 + 28i nearly perpendicular to the bc plane."]}, "run_times": {"this_property": ["r²SCAN single point with independent-particle optics (10 atoms, 240 k-points, 163 bands, k·p interpolation between the k-points): 55 s on 16 vCPUs (AMD EPYC)."]}}